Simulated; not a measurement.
{"series": "NH_S in monolayer WS₂", "what_changes": "the biaxial strain", "about": "These values are gathered from the members' own records, and the series may have further members that aren't given here. A pair of members is compared in the methods that have both. The methods disagree on it if two put it in opposite orders, each by more than any stated margin, and it's otherwise too close to tell if one is within that margin. Signs are counted likewise. A percentage is null where the mean size is within the margin. Agreement between methods doesn't show that they're right.", "quantities": [{"quantity": "the neutral defect's formation energy, with every element from its own phase, in eV", "methods_and_checks": ["Plane-wave DFT, of single defects or pairs in free-standing monolayers, in cells of 72 to 252 sites at Γ, with no spin–orbit coupling. Each charge's lowest shape and spin was searched for, and charged cells are corrected to a lone defect. HSE06, r²SCAN+rVV10 and rev-vdW-DF2 are relaxed on their own lattices. The screened hybrid, whose exact exchange follows the sheet's screening, is a single point on HSE06's structure. X_Y is X on a site of Y, v a vacancy, ad an adatom and i an interstitial. The levels missed their lab check, by about 15% of the gap against 12 that were measured on substrates, and ordered those no better than chance. HSE06's type of doping was right in 24 of 26 cases. No formation energy was checked against a measurement."], "members": [{"member": "-2%", "HSE06": -0.07, "r²SCAN+rVV10": -0.28, "rev-vdW-DF2": -0.19}, {"member": "0%", "HSE06": 0.13, "r²SCAN+rVV10": -0.08, "rev-vdW-DF2": -0.01}, {"member": "+2%", "HSE06": 0.32, "r²SCAN+rVV10": 0.12, "rev-vdW-DF2": 0.17}, {"member": "+4%", "HSE06": 0.51, "r²SCAN+rVV10": 0.31, "rev-vdW-DF2": 0.34}], "agreement": {"margin": 0.1, "all methods": {"on_each_member's_sign": {"agree": 2, "disagree": 0, "too_close_to_tell": 2}, "on_each_pair's_order": {"agree": 6, "disagree": 0}}, "r²SCAN+rVV10 against HSE06": {"on_each_member's_sign": {"agree": 2, "disagree": 0, "too_close_to_tell": 2}, "on_each_pair's_order": {"agree": 6, "disagree": 0}, "mean_difference": -0.205, "mean_absolute_difference_as_percent_of_the_mean_size": 79.6, "mean_absolute_difference_in_changes_between_members_as_percent_of_their_mean_size": 2.1}, "rev-vdW-DF2 against HSE06": {"on_each_member's_sign": {"agree": 2, "disagree": 0, "too_close_to_tell": 2}, "on_each_pair's_order": {"agree": 6, "disagree": 0}, "mean_difference": -0.145, "mean_absolute_difference_as_percent_of_the_mean_size": 56.3, "mean_absolute_difference_in_changes_between_members_as_percent_of_their_mean_size": 8.3}}}]}